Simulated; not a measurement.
{"formula": "MoO2", "space_group": "P4_2/mnm", "property": "core-level binding energy in X-ray photoemission", "of": {"line": "Mo 3d5/2"}, "method": {"name": "r²SCAN+U (U = 2.7 eV on Mo) without the valence electrons' spin–orbit coupling, with a core electron lifted to the Fermi level on one atom in a supercell of 48 atoms, and the valence electrons relaxed (ΔSCF)", "program": "dft", "known_error": "We have set no line with a U against a measurement. Without one, r²SCAN's own energies in crystals with a gap were usually too high, by up to 1.3 eV for a 1s line and 3.8 for others."}, "notes": ["Whether the hole leaves its atom in the same spin state wasn't checked.", "The energies are the calculation's own, with no measured line to set their scale. In the supercell, the DFT code's search for a lower state of the electrons was off. Satellites, vibrations and surfaces are left out.", "The remaining notes are on the crystal's structure and ground state.", "r²SCAN+U can choose the wrong magnetic order, or give one to a crystal that really has none."], "caution": "Some of these results are doubtful; see the notes after them.", "values": {"binding_energy_from_the_fermi_level_eV": 229.15, "counted_from": "the Fermi level"}, "structure": {"cell": {"a": 4.654, "c": 3.202}, "sites": [["Mo", "2a", 0, 0, 0], ["O", "4f", 0.3034, 0.3034, 0]], "relaxed_in": "r²SCAN+U (U = 2.7 eV on Mo)", "starting_structure": "a calculated one from the Materials Project"}, "ground_state": {"method": "r²SCAN+U", "program": "dft", "energy_above_hull_meV_per_atom": 0, "magnetic_order": "ferromagnetic"}, "notes_on_the_results": {"notes": ["The spins were started in the crystal's ferromagnetic order. The calculated moment on Mo, if it is real, would split the line into a multiplet. The hole's spin is lined up with it in the cheaper way, and only that one energy is given.", "A magnetic oxide or halide that has no gap here may be a false metal, whose orbitals can rearrange throughout the supercell once the hole lowers the symmetry, and so make the hole too cheap. A cell of 24 atoms gives the same cost within 0.1 eV, which shows no sign of such a rearrangement. It doesn't tell whether the real crystal has a gap.", "The remaining notes are on the crystal's structure and ground state.", "Learned potentials relaxed some other structures of this formula and put them higher, and DFT didn't calculate them, so one may still be lower.", "The crystal comes out as a metal with its U, which suits insulators: a U favours moments, and an order of charges or orbitals that would open a gap can be missed.", "A U works against bonds between atoms of Mo or W, and favours moments in their place: in our tests with r²SCAN, it removed the pairs of MoO₂'s measured structure, and took the real La₂Mo₂O₇ from 9 to 67 meV per atom above the hull. Here such atoms have moments and lie near enough to bond, so those moments, the structure and any gap may be false, and the crystal may seem more stable than it is."]}, "run_times": {"this_property": ["r²SCAN+U single point, 2 runs (6 atoms, spin-polarised): 6 s (600 k-points) and 18 s (300 k-points) on 4 vCPUs.", "r²SCAN+U ΔSCF core-level binding energy from a ground state and a core-hole run, 2 runs (75 k-points, spin-polarised): 21 s (24 atoms) and 80 s (48 atoms) on 16 vCPUs (AMD EPYC).", "r²SCAN single point (6 atoms, 600 k-points, spin-polarised): 6 s on 4 vCPUs (AMD EPYC).", "r²SCAN ΔSCF core-level binding energy from a ground state and a core-hole run (48 atoms, 75 k-points, spin-polarised): 83 s on 16 vCPUs (AMD EPYC).", "Together these used 51 vCPU-minutes."]}}